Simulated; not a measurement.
{"formula": "ScPd6Au", "space_group": "P4/mmm", "property": "relaxed structure and formation energy", "method": {"name": "r²SCAN", "program": "dft", "known_error": "On alloys and other crystals with few anions or none in our tests, it missed measured formation enthalpies by 0.05 eV per atom and volumes by 1.5% on average. Its competing phases and elements may have used any of our builds. Put on one zero, their energies agreed within 0.13 meV per atom in nine of ten, but about one magnetic run in fifty ended in another state."}, "notes": ["A learned potential took the relaxation's first steps, and DFT finished it. No distortion of lower symmetry was looked for, except any that an order of spins or orbitals brings, so the crystal may be unstable against one.", "The values with spin–orbit coupling rest on a further run, with no atom moved. All the others leave it out.", "The hull is built from a list of measured and predicted phases of these elements, in the same method. Most of those were relaxed by a learned potential and then loosely by DFT, which in a few left the potential's cell as it was.", "In our tests the cohesive energies of 22 transition metals missed by 0.4 eV per atom on average, and a compound carries its elements' errors in proportion.", "The states at the Fermi level are averaged over about 0.1 eV.", "A label such as Pd1 counts that element's sites, in the structure's order.", "The formation energy is relative to hcp Sc (ferromagnetic in r²SCAN, unlike the real metal; the moments lower that metal by about 40 meV per Sc atom), fcc Pd (ferromagnetic in r²SCAN, unlike the real metal; the moments lower that metal by about 10 meV per Pd atom) and fcc Au.", "Our list of phases has no other structure of this formula, so none was compared."], "structure": {"cell": {"a": 5.554, "c": 4.052}, "sites": [["Sc", "1a", 0, 0, 0], ["Pd", "2f", 0, 0.5, 0], ["Pd", "4k", 0.2487, 0.2487, 0.5], ["Au", "1c", 0.5, 0.5, 0]], "relaxed_in": "r²SCAN", "before_relaxation": {"source": "a calculated one from the Alexandria database", "space_group": "P4/mmm", "cell": {"a": 5.65, "c": 4.028}, "sites": [["Sc", "1a", 0, 0, 0], ["Pd", "2f", 0, 0.5, 0], ["Pd", "4k", 0.2484, 0.2484, 0.5], ["Au", "1c", 0.5, 0.5, 0]]}}, "values": {"formation_energy_eV_per_atom": -0.475, "energy_above_hull_meV_per_atom": 18, "cohesive_energy_eV_per_atom": 4.48, "band_gap_eV": 0.0, "states_at_fermi_level_per_eV_per_atom": 0.86, "unenhanced_sommerfeld_coefficient_mJ_per_K2_per_mol_of_atoms": 2.02, "density_g_per_cm3": 11.7, "volume_Å3_per_atom": 15.63, "magnetic_order": "none", "formation_energy_with_spin_orbit_eV_per_atom": -0.476, "band_gap_with_spin_orbit_eV": 0.0, "states_at_fermi_level_with_spin_orbit_per_eV_per_atom": 0.85, "dimensions_of_bonding": 3, "is_polar": false, "nearest_neighbours_Å": {"Pd–Pd": 2.76, "Pd–Au": 2.78, "Sc–Pd": 2.78}, "neighbours": {"Sc": "12 Pd (4 at 2.78 and 8 at 2.81 Å) [cuboctahedron]", "Pd1": "2 Sc at 2.78 Å, 2 Au at 2.78 Å and 8 Pd at 2.82 Å [cuboctahedron]", "Pd2": "8 Pd (2 at 2.76, 2 at 2.79 and 4 at 2.82 Å), 2 Sc at 2.81 Å and 2 Au at 2.83 Å [cuboctahedron]", "Au": "12 Pd (4 at 2.78 and 8 at 2.83 Å) [cuboctahedron]"}, "shortest_distances_of_other_pairs_Å": {"Sc–Au": 3.93}, "lowest_mixture_of_other_formulas": [{"formula": "ScPd6Au2", "space_group": "P4_2/mnm", "share_of_atoms": 0.562, "formation_energy_eV_per_atom": -0.469, "structure_is_from": "Alexandria"}, {"formula": "ScPd5", "space_group": "Cmmm", "share_of_atoms": 0.25, "formation_energy_eV_per_atom": -0.607, "structure_is_from": "OQMD"}, {"formula": "ScPd8", "space_group": "I4/mmm", "share_of_atoms": 0.188, "formation_energy_eV_per_atom": -0.417, "structure_is_from": "Alexandria"}], "energy_above_that_mixture_meV_per_atom": 18}, "notes_on_the_results": {"notes": ["No lower state came from starting with parallel or opposed spins."]}, "run_times": {"relaxation_and_ground_state": ["The learned potential PET-MAD, first guess at the structure, which DFT may not use (8 atoms): 12 s on 4 vCPUs (AMD EPYC).", "r²SCAN single point, 17 runs: from 7 s (8 atoms, 300 k-points, light settings) to 39 s (16 atoms, 150 k-points, spin-polarised, light settings) on 4 vCPUs (AMD EPYC), summing to 4.8 min.", "r²SCAN single point (16 atoms, 5×5×5 k-mesh, spin-polarised, light settings): 13 s on 16 vCPUs (AMD EPYC).", "r²SCAN relaxation (8 atoms, 300 k-points, 6 steps): 18 s on 4 vCPUs (AMD EPYC).", "r²SCAN single point with band energies (8 atoms, 350 k-points, bands at 165 k-points): 24 s on 4 vCPUs (AMD EPYC).", "r²SCAN single point with density of states (8 atoms, 224 k-points, 1,792-point k-mesh for the density of states): 15 s on 4 vCPUs (AMD EPYC).", "r²SCAN+SOC single point with density of states (8 atoms, 224 k-points, 1,792-point k-mesh for the density of states): 21 s on 16 vCPUs (AMD EPYC).", "Together these used 33 vCPU-minutes."]}}